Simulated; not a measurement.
{"formula": "TaMn4Zn", "space_group": "F-43m", "property": "magnetic moments under pressure", "method": {"name": "r²SCAN, from cells of slightly less and more volume with the shape and atoms relaxed, at 0 K", "program": "dft", "known_error": "In our tests of r²SCAN on three strongly magnetic metals, the net moment's fall with pressure was within 12% of the measured one in two of them, but three times too small in YFe₂, and in 29 crystals whose d ln m/d ln V was 1 or more, another meta-GGA found no magnetic order in half, and typically differed by a factor of two in the rest."}, "notes": ["r²SCAN can give V, Cr or Mn moments that are too large, or that the real metal lacks, and may then make it far too soft. In one test, on ten metals in which a third or more of the atoms were of those elements and had at least 1 μB, three bulk moduli were 24 to 43% below the measured ones, and the rest within 18%.", "The values leave out spin–orbit coupling.", "The remaining notes are on the crystal's structure and ground state.", "r²SCAN can give a metal moments that are too large, or that the real one lacks, and can choose the wrong order."], "caution": "The crystal's structure or ground state is in some doubt; see the notes after the results.", "structure": {"cell": {"a": 6.84}, "sites": [["Ta", "4a", 0, 0, 0], ["Mn", "16e", 0.6236, 0.6236, 0.6236], ["Zn", "4c", 0.25, 0.25, 0.25]], "relaxed_in": "r²SCAN", "starting_structure": "a calculated one from the Alexandria database"}, "values": {"log_moment_slope_with_log_volume": 2.11, "hydrostatic_bulk_modulus_GPa": 123}, "ground_state": {"method": "r²SCAN", "program": "dft", "energy_above_hull_meV_per_atom": 152, "magnetic_order": "antiferromagnetic"}, "notes_on_the_results": {"notes": ["With 2% less and more volume (steps of 0.02 in ln V), and the shape and atoms relaxed, in the same magnetic order, the pressure changes by +2.62 and −2.29 GPa, which is a bulk modulus of 123 GPa.", "The integral of the spin density's size, which is 1.78 μB per atom, changes by −4.21% when squeezed and by +4.24% when stretched, so d ln m/d ln V is 2.11.", "The remaining notes are on the crystal's structure and ground state.", "In its magnetic order, a distortion strains the crystal by up to 0.7% and shifts atoms by up to 0.03 Å, which is averaged out in the structure that is given."]}, "run_times": {"this_property": ["r²SCAN relaxation in a fixed cell, 5 runs (12 atoms, 490 k-points, spin-polarised): from 22 s (2 steps) to 60 s (3 steps) on 16 vCPUs (Intel Xeon), summing to 3.4 min."]}}